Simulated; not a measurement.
{"formula": "Ta2Nb2Ru", "space_group": "I4/mmm", "property": "relaxed structure and formation energy", "method": {"name": "r²SCAN", "program": "dft", "known_error": "On alloys and other crystals with few anions or none in our tests, it missed measured formation enthalpies by 0.05 eV per atom and volumes by 1.5% on average. Its competing phases and elements may have used one too. Put on one zero, their energies agreed within 0.13 meV per atom in nine of ten, but about one magnetic run in fifty ended in another state."}, "notes": ["A learned potential took the relaxation's first steps, and DFT finished it. No distortion of lower symmetry was looked for, except any that an order of spins or orbitals brings, so the crystal may be unstable against one.", "The values with spin–orbit coupling rest on a further run, with no atom moved. All the others leave it out.", "The hull is built from a list of measured and predicted phases of these elements, in the same method. Most of those were relaxed by a learned potential and then loosely by DFT, which in a few left the potential's cell as it was.", "In our tests the cohesive energies of 22 transition metals missed by 0.4 eV per atom on average, and a compound carries its elements' errors in proportion.", "The states at the Fermi level are averaged over about 0.1 eV.", "The formation energy is relative to bcc Ta, bcc Nb and hcp Ru.", "Our list of phases has no other structure of this formula, so none was compared."], "structure": {"cell": {"a": 3.216, "c": 16.413}, "sites": [["Ta", "4e", 0, 0, 0.4036], ["Nb", "4e", 0, 0, 0.2004], ["Ru", "2a", 0, 0, 0]], "relaxed_in": "r²SCAN", "before_relaxation": {"source": "a calculated one from the Alexandria database", "space_group": "I4/mmm", "cell": {"a": 3.237, "c": 16.451}, "sites": [["Ta", "4e", 0, 0, 0.4033], ["Nb", "4e", 0, 0, 0.2003], ["Ru", "2a", 0, 0, 0]]}}, "values": {"formation_energy_eV_per_atom": -0.254, "energy_above_hull_meV_per_atom": 0, "cohesive_energy_eV_per_atom": 7.27, "band_gap_eV": 0.0, "states_at_fermi_level_per_eV_per_atom": 0.56, "unenhanced_sommerfeld_coefficient_mJ_per_K2_per_mol_of_atoms": 1.31, "density_g_per_cm3": 12.69, "volume_Å3_per_atom": 16.98, "magnetic_order": "none", "formation_energy_with_spin_orbit_eV_per_atom": -0.26, "band_gap_with_spin_orbit_eV": 0.0, "states_at_fermi_level_with_spin_orbit_per_eV_per_atom": 0.57, "dimensions_of_bonding": 3, "is_polar": false, "nearest_neighbours_Å": {"Ta–Ru": 2.77, "Nb–Nb": 2.8}, "neighbours": {"Ta": "4 Ru at 2.77 Å, 5 Nb (4 at 2.84 and 1 at 3.34 Å) and 5 Ta (1 at 3.16 and 4 at 3.22 Å)", "Nb": "8 Nb (4 at 2.80 and 4 at 3.22 Å), 5 Ta (4 at 2.84 and 1 at 3.34 Å) and 1 Ru at 3.29 Å", "Ru": "8 Ta at 2.77 Å, 4 Ru at 3.22 Å and 2 Nb at 3.29 Å"}, "lowest_mixture_of_other_formulas": [{"formula": "Ta2NbRu", "space_group": "P4/mmm", "share_of_atoms": 0.64, "formation_energy_eV_per_atom": -0.313, "structure_is_from": "OQMD"}, {"formula": "Nb8Ru", "space_group": "I4/mmm", "share_of_atoms": 0.18, "formation_energy_eV_per_atom": -0.13, "structure_is_from": "OQMD"}, {"formula": "Ta4Nb4Ru", "space_group": "I4/mmm", "share_of_atoms": 0.18, "formation_energy_eV_per_atom": -0.165, "structure_is_from": "Alexandria"}], "energy_above_that_mixture_meV_per_atom": -1}, "notes_on_the_results": {"notes": ["The relaxed crystal is itself among the listed phases, one from Alexandria.", "No lower state came from starting with parallel or opposed spins."]}, "run_times": {"relaxation_and_ground_state": ["The learned potential PET-MAD, first guess at the structure, which DFT may not use (5 atoms): 14 s on 4 vCPUs (Intel Xeon).", "r²SCAN single point, 11 runs: from 7 s (5 atoms, 576 k-points, light settings) to 23 s (10 atoms, 256 k-points, spin-polarised, light settings) on 4 vCPUs (AMD EPYC), summing to 2.3 min.", "r²SCAN single point (10 atoms, 288 k-points, spin-polarised, light settings): 13 s on 16 vCPUs (AMD EPYC).", "r²SCAN relaxation, 2 runs (5 atoms): 17 s (512 k-points, 6 steps) and 17 s (1,125 k-points, 5 steps) on 4 vCPUs (AMD EPYC).", "r²SCAN single point with band energies (5 atoms, 576 k-points, bands at 255 k-points): 16 s on 4 vCPUs (AMD EPYC).", "r²SCAN single point with density of states (5 atoms, 243 k-points, 1,944-point k-mesh for the density of states): 11 s on 4 vCPUs (AMD EPYC).", "r²SCAN+SOC single point with density of states (5 atoms, 243 k-points, 1,944-point k-mesh for the density of states): 10 s on 16 vCPUs (AMD EPYC).", "Together these used 20 vCPU-minutes."]}}